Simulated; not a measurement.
{"property": "XPS core-level shifts at a defect", "host": "germanium", "formula": "Ge", "space_group": "Fd-3m", "defect": "Te on a site of Ge", "symbol": "Te_Ge(+2)", "charge": 2, "series": ["Core-level shifts of the host's atoms around a guest on a site of Ge in germanium"], "method": "Every value is calculated by DFT, and not measured, in the plane-wave PAW program VASP 6.6.1. The cell has 216 sites, on the measured lattice (at 298 K, doi:10.1107/S0021889875010965), with one mean-value k-point, a cutoff of 410 eV, a finer grid for the density than usual and the PAW files Ge_GW and Te_GW. The Ge that gets a hole has Ge_d_GW instead, whose d shell is in the valence, both with the hole and without, but not in the relaxation or the table of atoms. The start is the lowest state of this charge in an earlier search of many sites, shapes and spins, in r²SCAN and HSE06. Its relaxation is in the meta-GGA r²SCAN, as a closed shell. That state's bonds, charges and core levels are used to choose at most three atoms, within 5.5 Å of the defect. On that structure, r²SCAN, the screened hybrid HSE06 and the GGA PBEsol give each one's binding energy as the difference of two total energies (ΔSCF), without and with a whole core hole. Its electron leaves the cell, the valence electrons relax, and the atoms and the other core electrons are held. The hole has no spin, and there is no spin–orbit coupling. Such an energy holds a constant of the PAW file, so only its shift is given, from a reference in the same supercell. Our own code aligns each cell with the perfect one by its far atoms' core levels, and takes out the potential of a charged defect's images, as Kumagai and Oba's point charges (Phys. Rev. B 89, 195205) in the crystal's calculated static permittivity. Bader charges are from critic2, with the smooth valence density summed in the whole density's basins, so they can differ from all-electron ones. The warm-ups start from neutral atoms' density, which in a charged cell draws a harmless warning from VASP's mixer (BRMIX).", "definitions": "A positive shift is to a higher binding energy. It's that between two peaks of one sample, with one Fermi level, in the limit of few defects. A defect that moves the Fermi level also moves all the peaks together, which isn't counted. A charged defect's own potential is counted, with no screening by free carriers or by a nearby defect of the other sign. The initial-state part is from the Kohn–Sham core level in the ground state, and the screening part is the rest, which is negative where the electrons screen the hole better than at the reference. The final state is the one that an SCF with a closed shell reached, and there are no satellites, widths or intensities. Few atoms lie beside a dilute defect, so a shift doesn't show that its peak could be seen. A small v is a vacancy.", "lab_check": "This method missed its lab check, whose mark was a mean miss of 25%. On 36 shifts of a host's atom with one or two known bonds changed, r²SCAN's mean miss was 0.63 eV, or 56% of the measured shifts' mean size (59% in HSE06 and 52% in PBEsol). Of the 34 that were measured at 0.3 eV or more, it gave 33 the right sign and 1 almost no shift, but it gave the smaller shift of Si–H in silicon the wrong sign. All are lines of O, C, Si, Ge or As, so no metal's line was checked, and none was measured at a lone defect in a bulk crystal. They are of the same bond at a surface, at an interface or in a film, where its strain, screening and charge differ. Our shift was too large in 13 of the 14 where our defect was charged (mostly O–H), and too small in 15 of the 22 where it was neutral. On 6 shifts between two forms of a guest, mostly in heavily doped or implanted samples, r²SCAN's mean miss was 2.55 eV (89%), with every sign right. Most of that miss is from two shifts in SiO₂ between forms of opposite charge, which it made about 2.5 times too large.", "known_error": "In our tests in r²SCAN, a cell about twice as large moved 35 shifts at 16 charged defects by a mean 0.02 eV (1.5% of their mean size) and at most 0.08, and 12 shifts at 6 neutral ones by a mean 0.04 eV (6%) and at most 0.15, at a deep defect in silicon. A cutoff of 600 eV with harder PAW files for the light elements moved 20 shifts by a mean 0.01 eV (0.7%). Like atoms' core levels in the perfect cells differ by up to 0.04 eV, and mostly by under 0.01, so a shift of under 0.1 eV means little. Searching 61 defects again, with three times the random moves, found a lower state at 7 of their 183 stable charges (4%).", "notes": ["Te's own line isn't given, as this defect is the reference for Te's other forms in this crystal.", "With one k-point, atoms that should be alike beside a deep defect in silicon can differ in their places and shifts, and the most shifted of them is the one given. This host's narrow gap probably gives it the same error."], "lines": [{"line": "Ge 2p", "atom": "Ge3", "which": "the Ge whose bonds the defect changes most, or one of several such, which is on or near a site of its own, 2.7 Å from the nearest part of the defect", "neighbours_in_r²SCAN": "3 Ge at 2.45 Å and 1 Te at 2.71 Å", "Bader_charge_in_r²SCAN_e": 0.09, "against": "the line of Ge in the perfect crystal", "note": "With the hole the lowest empty level lies only 0.11 eV in r²SCAN above the highest filled one, at this k-point. So some charge may have fallen towards that hole, or another final state may lie close by, and this shift is less sure.", "shift_eV": {"r²SCAN": 0.92, "HSE06": 0.98}, "no_value": {"PBEsol": "With the core hole, the far atoms feel about half of the usual charge or less, by a rough test of ours. So unless a filled defect level is only polarised, the valence band may have given the defect much of an electron, leaving a hole spread over the cell, whose energy this cell can't give."}, "agreement_between_methods": "The two methods agree on the sign. They span 0.06 eV, or 6% of their mean size.", "parts_in_r²SCAN_eV": {"initial_state": 0.93, "screening": -0.01}, "alignment_and_images_included_in_r²SCAN_eV": 0.33, "reference_sites_in_r²SCAN": [{"neighbours": "4 Ge at 2.45 Å", "Bader_charge_e": 0.0}]}], "structure_in_r²SCAN": {"shape": "One Te lies on a 4-fold site of Ge, with 4 Ge at 2.70 to 2.71 Å.", "largest_force_eV_per_Å": 0.02, "triplet_above_the_closed_shell_at_this_structure_and_k_point_eV": 0.61, "nearest_and_most_shifted_atoms": {"columns": "atom, x, y and z (Å from the defect's middle), Bader charge (e), and initial-state shift (eV; Ge 2p) from its own site in the perfect crystal, or for one of the defect's own atoms from its reference. The initial-state shifts of Ge are rough here, with the d shell frozen, which has moved them by up to 0.6 eV, or more than their size", "rows": ["Te1 0.000 0.000 0.000 -0.27 –", "Ge2 -1.561 -1.562 1.562 +0.08 +0.98", "Ge3 1.569 1.568 1.552 +0.09 +1.00", "Ge4 1.569 -1.552 -1.569 +0.09 +1.00", "Ge5 -1.552 1.569 -1.569 +0.09 +1.00", "Ge6 -2.866 -2.867 -0.038 +0.01 +0.46", "Ge7 -2.866 0.039 2.867 +0.01 +0.46", "Ge8 0.039 -2.867 2.868 +0.01 +0.46", "Ge9 -2.864 -0.028 -2.875 +0.01 +0.46", "Ge10 -0.028 -2.864 -2.875 +0.01 +0.45", "Ge11 -2.864 2.876 0.029 +0.01 +0.45", "Ge12 2.876 -2.864 0.029 +0.01 +0.46", "Ge13 -0.028 2.875 2.865 +0.01 +0.46", "Ge14 2.875 -0.029 2.865 +0.01 +0.46", "Ge15 2.878 2.878 -0.047 +0.00 +0.46", "Ge16 2.878 0.047 -2.878 +0.00 +0.46", "Ge17 0.047 2.878 -2.878 +0.00 +0.46"]}, "primitive_cell_Å": ["0.0000 2.8289 -2.8289", "-2.8285 -2.8288 0.0000", "0.0000 2.8289 2.8289"], "supercell_matrix": [[3, 6, 3], [3, 0, 3], [3, 0, -3]], "nearest_image_Å": 17}, "run_times": ["r²SCAN relaxation in VASP, with core levels and a triplet's single point (216 atoms): 1,350 s on 16 vCPUs (AMD EPYC).", "r²SCAN relaxation of the perfect cell in VASP, with core levels (216 atoms): 403 s on 16 vCPUs (AMD EPYC).", "r²SCAN single point in VASP, and its Bader charges in critic2, 2 runs (216 atoms): 677 to 897 s each on 16 vCPUs (AMD EPYC).", "r²SCAN single points without a core hole and with each, in VASP, from a semilocal warm-up, 2 runs (216 atoms): 937 to 1,184 s each on 16 vCPUs (AMD EPYC).", "HSE06 single point without a core hole, in VASP, from a semilocal warm-up, 3 runs (216 atoms): 1,335 to 2,187 s each on 16 vCPUs (AMD EPYC, Intel Xeon).", "HSE06 single point with a core hole, in VASP, from a semilocal warm-up, 2 runs (216 atoms): 1,995 to 3,257 s each on 16 vCPUs (AMD EPYC, Intel Xeon).", "PBEsol single points without a core hole and with each, in VASP, from a semilocal warm-up, 2 runs (216 atoms): 379 to 802 s each on 16 vCPUs (AMD EPYC, Intel Xeon).", "PBEsol single point without a core hole, in VASP, from a semilocal warm-up (216 atoms): 180 s on 16 vCPUs (AMD EPYC)."]}